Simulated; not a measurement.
{"formula": "Ba6Os2ON6", "space_group": "R-3", "property": "magnetic ground state among collinear orders", "method": {"name": "r²SCAN", "program": "dft", "known_error": "On metals with no moment on V to Ni or in an f shell in our tests, it told rightly whether a magnet has a net moment or is an antiferromagnet in 4 of 7, gave moments to 7 of 18 that have no magnetic order, and made weak magnets' moments several times too large. Its competing phases and elements may have used one too. Put on one zero, their energies agreed within 0.13 meV per atom in nine of ten, but about one magnetic run in fifty ended in another state."}, "notes": ["The moments are spins alone, and a site's is that within a sphere whose radius is about 0.4 of its atom's shortest bond.", "The values with spin–orbit coupling rest on a further run, with no atom moved and the spins started along c. All the others leave it out.", "The polarisation is averaged over about 0.1 eV.", "The magnetic orders were compared without spin–orbit coupling, which is strong on Os, and can change which is lowest.", "r²SCAN can give a metal moments that are too large, or that the real one lacks, and can choose the wrong order."], "caution": "Some of these results are doubtful; see the notes after them.", "structure": {"cell": {"a": 8.087, "c": 17.32}, "sites": [["Ba", "18f", 0.0146, 0.4317, 0.7482], ["Os", "6c", 0, 0, 0.2492], ["O", "3a", 0, 0, 0], ["N", "18f", 0.0061, 0.2277, 0.2486]], "relaxed_in": "r²SCAN", "starting_structure": "a calculated one from the Materials Project"}, "values": {"magnetic_order": "ferromagnetic", "kind_of_order_is_decided_in_this_method": false, "net_moment_μB_per_formula_unit": 2.0, "magnetisation_T": 0.071, "site_moments_μB": {"Os": 0.37, "N": [0.17, 0.11, 0.08]}, "spin_polarisation_at_fermi_level_percent": 100, "whole_band_gap_of_the_insulating_spin_eV": 0.51, "with_spin_orbit": {"sizes_of_spin_moments_μB": {"Os": 0.37, "N": 0.12}, "net_spin_moment_μB_per_formula_unit": 1.95}, "without_it_on_the_same_k_points": {"sizes_of_spin_moments_μB": {"Os": 0.37, "N": 0.12}, "net_spin_moment_μB_per_formula_unit": 2.0}, "list_of_orders": [{"order": "spins opposed in 3/4 of the Os–Os pairs at 5.47 Å and none at 7.39 Å", "energy_meV_per_magnetic_atom": -3.1}, {"order": "spins opposed in half of the Os–Os pairs at 5.47 Å and all at 7.39 Å", "energy_meV_per_magnetic_atom": -0.8}, {"order": "parallel spins", "energy_meV_per_magnetic_atom": 0}, {"order": "spins opposed in 1/4 of the Os–Os pairs at 5.47 Å and all at 7.39 Å", "energy_meV_per_magnetic_atom": 5.4}, {"order": "spins opposed in all of the Os–Os pairs at 5.47 Å and none at 7.39 Å", "energy_meV_per_magnetic_atom": 14.1}]}, "ground_state": {"method": "r²SCAN", "program": "dft", "energy_above_hull_meV_per_atom": 0}, "notes_on_the_results": {"notes": ["By their coarse meshes of k-points, the list's energies can be several meV off.", "The magnetic order is undecided, since the lowest states are too close to rank with confidence. One of them has opposed spins and no net moment, and the values are for another.", "This is the lowest state found from 18 collinear starts. The list's distances and energies, per Os, are from rougher runs with fewer k-points, on one structure close to the final one. With the two compared states relaxed and with the full k-points, the best other state lies 0.4 meV per Os higher. The best other state turns over less often than the simplest orders do, as with two layers up and two down. Against parallel spins, the lowest of the simplest lies at +14.1 meV per Os in the rougher runs. The list leaves out further states, from +8.1 up.", "A distortion to a lower symmetry strains the crystal by up to 0.6% and shifts atoms by up to 0.04 Å, which is averaged out in the structure that is given. Before that averaging, Os has 3 N (2 at 1.81 and 1 at 1.83 Å).", "It is a half-metal, with its gap in the minority spin."]}}